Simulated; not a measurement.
{"series": "A molecule breaks one of a surface atom's bonds (the etchant: F₂; the proton's relay: none; the surface: Si(100)-(2×1), with one F on each dimer atom; the site: 1; the atom's end groups: F; the atom's bonds to the solid: 3; the kind of bond: one to the solid)", "what_changes": "the atom's replaced neighbours, and where an atom has unlike bonds the one that breaks", "about": "These values are gathered from the members' own records, and the series may have further members that aren't given here. A pair of members is compared in the methods that have both. The methods disagree on it if two put it in opposite orders, each by more than any stated margin, and it's otherwise too close to tell if one is within that margin. Signs are counted likewise. A percentage is null where the mean size is within the margin. Agreement between methods doesn't show that they're right.", "quantities": [{"quantity": "the adsorption energy, in eV", "methods_and_checks": ["Plane-wave PAW DFT on slabs in the DFT code, with no zero-point terms. A learned potential proposed the structures, r²SCAN+rVV10 converged them, and any other method is a single point on those. Where 17 saddles from the same search were set against experiments, mostly for small molecules on silicon and metals, r²SCAN+rVV10's energy from the gas was off by 0.38 eV on average (70% of their mean size), and too low in 16. Against seven measured activation energies of eliminations from silanes, halodisilanes and germanes in the gas, r²SCAN+rVV10 with zero-point terms was off by 0.18 eV on average (8%), and missed our mark on the changes between like reactions (0.28 eV off, or about 100% of their mean size). On those molecules ωB97M-V (7%) and CCSD(T) (5%) met our marks. The highest step of one atom's removal didn't predict the measured activation energies of eight whole etches of Si and SiO₂, and missed our mark. Three of those, all by halogens or their atoms, had a stage for which no path to a stable product was found, and the other five were off by 0.8 eV on average (about 80%). RPBE has no dispersion term, so can put a state that dispersion binds, as it does a large adsorbed molecule, far too high. The methods' agreement is therefore also counted without it."], "members": [{"member": "1 Ge, bond to *SiF (a dimer bond)", "note": "Its own record lists a doubt. A search for the etchant's first reaction there has a record of its own.", "r²SCAN+rVV10": -0.23, "HSE06-D3(BJ)": -0.02, "rev-vdW-DF2": -0.17, "RPBE": 0.18}, {"member": "none, bond to *SiF (a dimer bond)", "note": "Its own record lists a doubt. A search for the etchant's first reaction there has a record of its own.", "r²SCAN+rVV10": -0.23, "HSE06-D3(BJ)": -0.03, "rev-vdW-DF2": -0.17, "RPBE": 0.18}], "agreement": {"margin": 0.03, "all methods but RPBE": {"on_each_member's_sign": {"agree": 0, "disagree": 0, "too_close_to_tell": 2}, "on_each_pair's_order": {"agree": 0, "disagree": 0, "too_close_to_tell": 1}}, "all methods": {"on_each_member's_sign": {"agree": 0, "disagree": 2}, "on_each_pair's_order": {"agree": 0, "disagree": 0, "too_close_to_tell": 1}}, "HSE06-D3(BJ) against r²SCAN+rVV10": {"on_each_member's_sign": {"agree": 0, "disagree": 0, "too_close_to_tell": 2}, "on_each_pair's_order": {"agree": 0, "disagree": 0, "too_close_to_tell": 1}, "mean_difference": 0.205, "mean_absolute_difference_as_percent_of_the_mean_size": 89.1, "mean_absolute_difference_in_changes_between_members_as_percent_of_their_mean_size": null}, "rev-vdW-DF2 against r²SCAN+rVV10": {"on_each_member's_sign": {"agree": 2, "disagree": 0}, "on_each_pair's_order": {"agree": 0, "disagree": 0, "too_close_to_tell": 1}, "mean_difference": 0.06, "mean_absolute_difference_as_percent_of_the_mean_size": 26.1, "mean_absolute_difference_in_changes_between_members_as_percent_of_their_mean_size": null}, "RPBE against r²SCAN+rVV10": {"on_each_member's_sign": {"agree": 0, "disagree": 2}, "on_each_pair's_order": {"agree": 0, "disagree": 0, "too_close_to_tell": 1}, "mean_difference": 0.41, "mean_absolute_difference_as_percent_of_the_mean_size": 178.3, "mean_absolute_difference_in_changes_between_members_as_percent_of_their_mean_size": null}}}, {"quantity": "the reaction energy, in eV", "methods_and_checks": ["Plane-wave PAW DFT on slabs in the DFT code, with no zero-point terms. A learned potential proposed the structures, r²SCAN+rVV10 converged them, and any other method is a single point on those. Where 17 saddles from the same search were set against experiments, mostly for small molecules on silicon and metals, r²SCAN+rVV10's energy from the gas was off by 0.38 eV on average (70% of their mean size), and too low in 16. Against seven measured activation energies of eliminations from silanes, halodisilanes and germanes in the gas, r²SCAN+rVV10 with zero-point terms was off by 0.18 eV on average (8%), and missed our mark on the changes between like reactions (0.28 eV off, or about 100% of their mean size). On those molecules ωB97M-V (7%) and CCSD(T) (5%) met our marks. The highest step of one atom's removal didn't predict the measured activation energies of eight whole etches of Si and SiO₂, and missed our mark. Three of those, all by halogens or their atoms, had a stage for which no path to a stable product was found, and the other five were off by 0.8 eV on average (about 80%). RPBE has no dispersion term, so can put a state that dispersion binds, as it does a large adsorbed molecule, far too high. The methods' agreement is therefore also counted without it."], "members": [{"member": "1 Ge, bond to *SiF (a dimer bond)", "note": "Its own record lists a doubt. A search for the etchant's first reaction there has a record of its own.", "r²SCAN+rVV10": -8.56, "HSE06-D3(BJ)": -8.25, "rev-vdW-DF2": -8.01, "RPBE": -7.26, "ωB97M-V": -8.65}, {"member": "2 Ge, bond to *SiF (a dimer bond)", "note": "Its own record lists a doubt. A search for the etchant's first reaction there has a record of its own.", "r²SCAN+rVV10": -8.57, "HSE06-D3(BJ)": -8.26, "rev-vdW-DF2": -8.02, "RPBE": -7.26, "ωB97M-V": -8.67}, {"member": "3 Ge, bond to *GeF (a dimer bond)", "note": "Its own record lists a doubt. A search for the etchant's first reaction there has a record of its own.", "r²SCAN+rVV10": -7.68, "HSE06-D3(BJ)": -7.37, "rev-vdW-DF2": -7.17, "RPBE": -6.45, "ωB97M-V": -7.75}, {"member": "none, bond to *Si (a back bond)", "note": "Its own record lists a doubt. A search for the etchant's first reaction there has a record of its own.", "r²SCAN+rVV10": -7.22, "HSE06-D3(BJ)": -6.89, "rev-vdW-DF2": -6.79, "RPBE": -6.09, "ωB97M-V": -7.31}, {"member": "none, bond to *SiF (a dimer bond)", "note": "Its own record lists a doubt. A search for the etchant's first reaction there has a record of its own.", "r²SCAN+rVV10": -8.54, "HSE06-D3(BJ)": -8.24, "rev-vdW-DF2": -8.01, "RPBE": -7.25, "ωB97M-V": -8.64}], "agreement": {"margin": 0.03, "all methods but RPBE": {"on_each_member's_sign": {"agree": 5, "disagree": 0}, "on_each_pair's_order": {"agree": 7, "disagree": 0, "too_close_to_tell": 3}}, "all methods": {"on_each_member's_sign": {"agree": 5, "disagree": 0}, "on_each_pair's_order": {"agree": 7, "disagree": 0, "too_close_to_tell": 3}}, "HSE06-D3(BJ) against r²SCAN+rVV10": {"on_each_member's_sign": {"agree": 5, "disagree": 0}, "on_each_pair's_order": {"agree": 7, "disagree": 0, "too_close_to_tell": 3}, "mean_difference": 0.312, "mean_absolute_difference_as_percent_of_the_mean_size": 3.8, "mean_absolute_difference_in_changes_between_members_as_percent_of_their_mean_size": 1.7}, "rev-vdW-DF2 against r²SCAN+rVV10": {"on_each_member's_sign": {"agree": 5, "disagree": 0}, "on_each_pair's_order": {"agree": 7, "disagree": 0, "too_close_to_tell": 3}, "mean_difference": 0.514, "mean_absolute_difference_as_percent_of_the_mean_size": 6.3, "mean_absolute_difference_in_changes_between_members_as_percent_of_their_mean_size": 7.8}, "ωB97M-V against r²SCAN+rVV10": {"on_each_member's_sign": {"agree": 5, "disagree": 0}, "on_each_pair's_order": {"agree": 7, "disagree": 0, "too_close_to_tell": 3}, "mean_difference": -0.09, "mean_absolute_difference_as_percent_of_the_mean_size": 1.1, "mean_absolute_difference_in_changes_between_members_as_percent_of_their_mean_size": 2.0}, "RPBE against r²SCAN+rVV10": {"on_each_member's_sign": {"agree": 5, "disagree": 0}, "on_each_pair's_order": {"agree": 7, "disagree": 0, "too_close_to_tell": 3}, "mean_difference": 1.25, "mean_absolute_difference_as_percent_of_the_mean_size": 15.4, "mean_absolute_difference_in_changes_between_members_as_percent_of_their_mean_size": 12.0}}}]}